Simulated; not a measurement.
{"formula": "Mn2RhS6", "space_group": "C2/m", "property": "phonon spectrum", "method": {"name": "harmonic phonons by finite displacements in r²SCAN+rVV10", "program": "Our DFT code for the forces and phonopy 4.13 for the interpolation, with our own scripts for the force constants and sums", "known_error": "In our tests of r²SCAN, 11 of 136 crystals with a measured structure had an imaginary mode, and in 7 crystals whose lowest mode was at 20i to 73i cm⁻¹, VASP's lay within 9 cm⁻¹ of it."}, "notes": ["The force constants are from frozen waves at 6 distinct wavevectors, on a superlattice that is at least 6 Å across.", "The electrons are smeared by 0.15 eV, which weakens any anomaly that comes from the Fermi surface.", "The zone's boundary is listed only where a wave doubles the cell.", "The k-points can move a metal's low modes far: in our tests a denser mesh raised one by half in one metal, and made a large imaginary one real in another.", "The dispersion's lines are in the reciprocal axes of the conventional cell, and run from Γ up to the wave that doubles the primitive cell. A point with * is interpolated, which is least sure for the lowest branches, and can make a real mode imaginary. On a superlattice under 10 Å across, a low mode with * can be off by half or more, as one was in our test of HfVGe.", "A negative frequency is an imaginary one.", "Wavevectors q are in the reciprocal axes of the conventional cell.", "The remaining notes are on the crystal's structure and ground state.", "Without a U, r²SCAN+rVV10 can turn an insulating sulfide or selenide with moments into a metal, as r²SCAN did GaV₄S₈ in our tests, though most such metals had no gap in HSE06 either.", "r²SCAN+rVV10 can give a metal moments that are too large, or that the real one lacks, and can choose the wrong order."], "caution": "Some of these results are doubtful; see the notes after them.", "structure": {"cell": {"a": 14.795, "b": 3.394, "c": 6.707, "beta": 104.22}, "sites": [["Mn", "4i", 0.3335, 0, 0.6681], ["Rh", "2a", 0, 0, 0], ["S", "4i", 0.1652, 0, 0.0924], ["S", "4i", 0.1692, 0, 0.5733], ["S", "4i", 0.4947, 0, 0.7529]], "relaxed_in": "r²SCAN+rVV10", "starting_structure": "a calculated one from the Alexandria database"}, "values": {"has_imaginary_modes": true, "most_imaginary_frequency_cm-1": -111, "most_imaginary_at": "q = (1/2, 1/2, 1/2)", "highest_frequency_cm-1": 368, "optical_frequencies_at_gamma_cm-1": [74, 90, 103, 111, 113, 160, 227, 250, 253, 254, 265, 267, 275, 275, 280, 284, 303, 304, 308, 319, 323, 333, 353, 361], "frequencies_at_zone_boundary_cm-1": {"q = (1/2, 1/2, 1/2)": [-111, 87, 125, 127, 132, 146, 146, 186, 188, 254, 254, 263, 268, 270, 274, 281, 284, 290, 294, 298, 309, 312, 316, 325, 337, 345, 348], "q = (1/2, 1/2, 0)": [-60, 84, 127, 130, 133, 142, 144, 194, 195, 253, 254, 260, 268, 269, 272, 276, 285, 292, 294, 298, 310, 311, 317, 325, 337, 346, 347], "q = (1, 0, 1/2)": [25, 25, 56, 79, 85, 105, 107, 108, 168, 244, 250, 253, 255, 265, 271, 272, 275, 276, 282, 294, 299, 302, 321, 324, 325, 354, 368], "q = (0, 0, 1/2)": [39, 51, 53, 56, 68, 86, 123, 125, 161, 244, 250, 253, 267, 268, 268, 271, 279, 281, 283, 289, 290, 304, 320, 330, 332, 353, 363], "q = (1, 0, 0)": [42, 45, 48, 48, 66, 89, 124, 127, 167, 238, 250, 254, 264, 269, 271, 271, 272, 280, 283, 289, 294, 310, 323, 332, 333, 352, 361]}, "dispersion_cm-1": {"(ζ, 0, 0)": {"ζ = 0": [0, 0, 0, 74, 90, 103, 111, 113, 160, 227, 250, 253, 254, 265, 267, 275, 275, 280, 284, 303, 305, 308, 319, 323, 333, 353, 361], "ζ = 1/2*": [18, 23, 47, 67, 74, 91, 121, 122, 163, 233, 251, 254, 258, 266, 272, 272, 274, 274, 282, 297, 303, 310, 320, 327, 334, 353, 362], "ζ = 1": [42, 45, 48, 48, 66, 89, 124, 127, 167, 238, 250, 254, 264, 269, 271, 271, 272, 280, 283, 289, 294, 310, 323, 332, 333, 352, 361]}, "(0, ζ, 0)": {"ζ = 0": [0, 0, 0, 74, 90, 103, 111, 113, 160, 227, 250, 253, 254, 265, 267, 275, 275, 280, 284, 303, 305, 308, 319, 323, 333, 353, 361], "ζ = 1/2*": [-60, 84, 128, 130, 132, 142, 144, 194, 195, 250, 256, 264, 267, 269, 273, 276, 286, 286, 296, 301, 308, 312, 318, 322, 338, 345, 348], "ζ = 1": [42, 45, 48, 48, 66, 89, 124, 127, 167, 238, 250, 254, 264, 269, 271, 271, 272, 280, 283, 289, 294, 310, 323, 332, 333, 352, 361]}, "(0, 0, ζ)": {"ζ = 0": [0, 0, 0, 74, 90, 103, 111, 113, 160, 227, 250, 253, 254, 265, 267, 275, 275, 280, 284, 303, 305, 308, 319, 323, 333, 353, 361], "ζ = 1/4*": [19, 26, 46, 77, 77, 84, 119, 122, 161, 237, 251, 254, 260, 265, 272, 273, 273, 277, 279, 296, 302, 306, 320, 328, 331, 353, 362], "ζ = 1/2": [39, 51, 53, 56, 68, 86, 123, 125, 161, 244, 250, 253, 267, 268, 268, 271, 279, 281, 283, 289, 290, 304, 320, 330, 332, 353, 363]}}, "density_of_states": {"bin_width_cm-1": 20, "percent_of_modes": [0, 1, 2, 4, 4, 4, 7, 3, 3, 3, 0, 1, 12, 15, 12, 10, 10, 5, 1], "percent_imaginary": 1.2}, "mean_frequency_cm-1": null, "zero_point_energy_meV_per_atom": null, "vibrational_entropy_J_per_K_mol_atoms": null, "isochoric_heat_capacity_J_per_K_mol_atoms": null}, "ground_state": {"method": "r²SCAN+rVV10", "program": "our DFT code", "energy_above_hull_meV_per_atom": 78, "magnetic_order": "ferromagnetic"}, "notes_on_the_results": {"notes": ["The imaginary modes weren't calculated again with more k-points, although too few can make one where the bands are steep.", "There are imaginary modes at 2 of the 6 wavevectors that were calculated. The lowest calculated mode is 111i cm⁻¹ at q = (1/2, 1/2, 1/2). It has 60% of its kinetic energy on Rh and 40% on S. So in r²SCAN the crystal would distort at 0 K, but that functional can invent such a mode in a magnetic metal. In our test it gave a stable ferromagnet (hcp Co) a mode of about 250i cm⁻¹ in two codes, where PBEsol has a real one at 266 cm⁻¹.", "The sums over the modes don't count as values, since they need every mode to be real. With every imaginary mode, which is 1.2% of all, taken as a real one of the same size, the sums over the zone give a mean frequency of 233 cm⁻¹, a zero-point energy of 43.3 meV per atom, and at 298 K an entropy of 26.5 and a heat capacity of 22.2 J/(K·mol of atoms). The lowest gap in the spectrum runs from 195 to 227 cm⁻¹.", "The forces are those of its calculated ferromagnetic order at 0 K."]}, "run_times": {"this_property": ["Our DFT code, r²SCAN+rVV10 single point, 81 runs (spin-polarised): from 12 s (9 atoms, 480 k-points) to 2.3 min (18 atoms, 240 k-points) on 16 vCPUs, summing to 95 min.", "phonopy, phonon spectrum and thermal properties from given force constants (9 atoms): 2 s on 4 vCPUs (AMD EPYC).", "phonopy, phonon density of states from given force constants (9 atoms): 2 s on 4 vCPUs (AMD EPYC).", "phonopy, phonon dispersion from given force constants (9 atoms): 2 s on 4 vCPUs (AMD EPYC).", "Together these used 25 vCPU-hours."]}}